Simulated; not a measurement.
{"formula": "YP5O14", "space_group": "C2/c", "property": "relaxed structure and formation energy", "method": {"name": "r²SCAN", "program": "dft", "known_error": "On oxides and halides in our tests, it missed measured formation enthalpies by 0.07 eV per atom and volumes by 1% on average. Its competing phases and elements may have used any of our builds. Put on one zero, their energies agreed within 0.13 meV per atom in nine of ten, but about one magnetic run in fifty ended in another state."}, "notes": ["A learned potential took the relaxation's first steps, and DFT finished it. No distortion of lower symmetry was looked for, except any that an order of spins or orbitals brings, so the crystal may be unstable against one.", "The hull is built from a list of measured and predicted phases of these elements, in the same method. Most of those were relaxed by a learned potential and then loosely by DFT, which in a few left the potential's cell as it was.", "In our tests the cohesive energies of 22 transition metals missed by 0.4 eV per atom on average, and a compound carries its elements' errors in proportion.", "A label such as Y1 counts that element's sites, in the structure's order.", "The formation energy is relative to hcp Y (ferromagnetic in r²SCAN, unlike the real metal; the moments lower that metal by about 40 meV per Y atom), black P (measured enthalpies usually start from red P or else from white P, which lies higher) and O₂ molecules.", "The gap in r²SCAN is typically 20 to 30% too narrow, by our tests."], "structure": {"cell": {"a": 12.919, "b": 12.791, "c": 12.467, "beta": 91.43}, "sites": [["Y", "4e", 0, 0.0201, 0.25], ["Y", "4e", 0, 0.4684, 0.25], ["P", "8f", 0.0239, 0.3486, 0.5336], ["P", "8f", 0.146, 0.034, 0.9996], ["P", "8f", 0.1488, 0.1683, 0.6029], ["P", "8f", 0.1779, 0.2483, 0.2605], ["P", "8f", 0.1823, 0.3632, 0.8906], ["O", "8f", 0.0239, 0.3983, 0.4273], ["O", "8f", 0.0602, 0.4028, 0.6327], ["O", "8f", 0.0769, 0.0655, 0.087], ["O", "8f", 0.0855, 0.2393, 0.5223], ["O", "8f", 0.0899, 0.1287, 0.693], ["O", "8f", 0.0918, 0.3019, 0.9437], ["O", "8f", 0.113, 0.038, 0.8863], ["O", "8f", 0.1161, 0.1549, 0.2844], ["O", "8f", 0.1291, 0.3491, 0.2322], ["O", "8f", 0.1527, 0.4516, 0.8219], ["O", "8f", 0.1935, 0.0822, 0.5273], ["O", "8f", 0.2419, 0.2731, 0.8348], ["O", "8f", 0.2441, 0.2375, 0.636], ["O", "8f", 0.2496, 0.3966, 0.9916]], "relaxed_in": "r²SCAN", "before_relaxation": {"source": "a calculated one from the Materials Project", "space_group": "C2/c", "cell": {"a": 12.873, "b": 12.778, "c": 12.418, "beta": 91.28}, "sites": [["Y", "4e", 0, 0.0208, 0.25], ["Y", "4e", 0, 0.4684, 0.25], ["P", "8f", 0.025, 0.3487, 0.5331], ["P", "8f", 0.1468, 0.0337, 0.9987], ["P", "8f", 0.149, 0.1682, 0.6029], ["P", "8f", 0.1778, 0.2489, 0.2597], ["P", "8f", 0.1819, 0.3635, 0.891], ["O", "8f", 0.0255, 0.3983, 0.4267], ["O", "8f", 0.0609, 0.403, 0.6323], ["O", "8f", 0.0771, 0.0653, 0.0859], ["O", "8f", 0.0864, 0.2397, 0.5223], ["O", "8f", 0.0893, 0.1285, 0.6924], ["O", "8f", 0.091, 0.3027, 0.9444], ["O", "8f", 0.1143, 0.0371, 0.8852], ["O", "8f", 0.1154, 0.1561, 0.2842], ["O", "8f", 0.1295, 0.3495, 0.2307], ["O", "8f", 0.1526, 0.4515, 0.8218], ["O", "8f", 0.1939, 0.0823, 0.5271], ["O", "8f", 0.2418, 0.2737, 0.8355], ["O", "8f", 0.2442, 0.2368, 0.637], ["O", "8f", 0.2488, 0.3972, 0.9921]]}}, "values": {"formation_energy_eV_per_atom": -2.54, "energy_above_hull_meV_per_atom": 0, "cohesive_energy_eV_per_atom": 5.58, "band_gap_eV": 6.3, "gap_is_direct": false, "least_direct_gap_eV": 6.36, "density_g_per_cm3": 3.02, "volume_Å3_per_atom": 12.87, "magnetic_order": "none", "dimensions_of_bonding": 3, "is_polar": false, "nearest_neighbours_Å": {"P–O": 1.46, "Y–O": 2.28}, "neighbours": {"Y1 and Y2": "8 O at 2.28 to 2.40 Å", "P1, P2, P3, P4 and P5": "4 O at 1.46 to 1.64 Å", "O1, O2, O3, O5, O7, O8, O9 and O10": "1 P at 1.46 to 1.48 Å and 1 Y at 2.28 to 2.40 Å", "O4, O6, O11, O12, O13 and O14": "2 P at 1.56 to 1.64 Å (126 to 142° apart)"}, "lowest_mixture_of_other_formulas": [{"formula": "YP3O9", "space_group": "P2_1/m", "share_of_atoms": 0.65, "formation_energy_eV_per_atom": -2.734, "structure_is_from": "the Materials Project"}, {"formula": "P2O5", "space_group": "Pnma", "share_of_atoms": 0.35, "formation_energy_eV_per_atom": -2.118, "structure_is_from": "the Materials Project"}], "energy_above_that_mixture_meV_per_atom": -22}, "measured": ["Measured on YP5O14 (Pnma): volume 12.38 Å³/atom (296 K, diffraction)."], "notes_on_the_results": {"notes": ["Through its 8 O, each Y shares corners with 8 P. Through their 4 O, P1, P2 and P4 each share corners with 2 Y and 2 P (P–O–P 126 to 142°). Through their 4 O, P3 and P5 each share corners with 1 Y and 3 P (P–O–P 126 to 142°).", "Another structure of this formula, a measured one (COD 2221540) in space group Pnma, lies 2 meV per atom above the crystal, which counts as a tie, and its volume is about 3% smaller.", "The relaxed crystal is itself among the listed phases, one from the Materials Project, and the Materials Project or the COD lists a sample in its space group.", "No moments survive from a start with parallel spins.", "The band gap is indirect, from the zone-boundary point k = (1, 0, 0) to Γ. The least direct gap lies at Γ. Here k is in the reciprocal axes of the conventional cell."]}, "run_times": {"relaxation_and_ground_state": ["The learned potential PET-MAD, first guess at the structure, which DFT may not use (80 atoms): 33 s on 4 vCPUs (AMD EPYC).", "r²SCAN single point, 2 runs (80 atoms): 33 s (12 k-points, spin-polarised) and 33 s (36 k-points) on 16 vCPUs (AMD EPYC).", "r²SCAN relaxation (80 atoms, 12 k-points, 7 steps): 35 s on 16 vCPUs (AMD EPYC).", "r²SCAN single point with band energies, 2 runs (80 atoms, 12 k-points): 28 s (bands at 10 k-points) and 86 s (bands at 54 k-points) on 16 vCPUs (AMD EPYC).", "Together these used 60 vCPU-minutes."]}}